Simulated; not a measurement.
{"formula": "GaCrRuO6", "space_group": "P4_2nm", "property": "effective masses", "method": {"name": "r²SCAN+U without spin–orbit coupling or phonons, as the bare bands' conductivity masses, averaged over each edge's carriers at 300 K", "program": "The DFT code and BoltzTraP2 26.3.1"}, "notes": ["A carrier's mass is the harmonic mean over directions.", "The distance to the next band is the least at one k-point, among the states within 0.1 eV of the edge.", "The moments are held in their order, which a real crystal may have lost at 300 K. Another order, even of nearly the same energy, can halve or double a heavy mass.", "These masses can depend strongly on the U, and with the same U two codes differed by a quarter in one of our tests. Real carriers in such a crystal may hop as small polarons, which are left out.", "The remaining notes are on the crystal's structure and ground state.", "r²SCAN+U can choose the wrong magnetic order, or give one to a crystal that really has none."], "caution": "Some of these results are doubtful; see the notes after them.", "values": {"electron_mass_mₑ": 3.7, "electron_masses_by_direction_mₑ": {"in the ab plane": 3.5, "along c": 3.9}, "electron_density_of_states_mass_mₑ": 2.7, "effective_density_of_conduction_states_at_300_K_per_cm3": 1.1e+20, "distance_to_the_next_conduction_band_of_its_spin_eV": 0.08, "hole_mass_mₑ": 3.4, "hole_masses_by_direction_mₑ": {"in the ab plane": 3.0, "along c": 4.3}, "hole_density_of_states_mass_mₑ": 6.0, "effective_density_of_valence_states_at_300_K_per_cm3": 3.7e+20, "distance_to_the_next_valence_band_of_its_spin_eV": 0.05}, "structure": {"cell": {"a": 4.501, "c": 8.895}, "sites": [["Ga", "2a", 0, 0, 0], ["Cr", "2a", 0, 0, 0.3296], ["Ru", "2a", 0, 0, 0.6643], ["O", "4c", 0.1936, 0.1936, 0.4983], ["O", "4c", 0.2014, 0.2014, 0.8298], ["O", "4c", 0.1962, 0.1962, 0.1686]], "relaxed_in": "r²SCAN+U (U = 1 eV on Cr)", "starting_structure": "a calculated one from the Alexandria database"}, "ground_state": {"method": "r²SCAN+U", "program": "dft", "energy_above_hull_meV_per_atom": 26, "magnetic_order": "antiferromagnetic"}, "notes_on_the_results": {"notes": ["The gap of these bands, 0.44 eV, is well under HSE06's, 1.89, but HSE06 can overstate the gaps of such compounds, so either may be the nearer.", "The real crystal may be a metal, without these band edges.", "The magnetic cell is twice as large as the crystal's primitive cell. That folds the bands, so the next band can be the same one, brought from another wavevector.", "The remaining notes are on the crystal's structure and ground state.", "The crystal has moments on Ru, which has no U, and in our tests on such compounds the gap in r²SCAN+U was typically a third of HSE06's.", "The ground state leaves out spin–orbit coupling, which is strong on Ru, and can change or remove the moments, and with them the order and any gap."], "on_the_method": {"known_error": "We have no test on magnets or on bands as narrow as its electrons' and holes', whose masses depend strongly on the functional and the U, and whose real carriers often hop as small polarons."}}, "run_times": {"this_property": ["r²SCAN+U single point with band energies, 5 runs (36 atoms, 147 k-points, spin-polarised): from 37 s (bands at 20 k-points) to 5.7 min (bands at 320 k-points) on 16 vCPUs (AMD EPYC), summing to 15 min.", "BoltzTraP2, band interpolation and Boltzmann transport (36 atoms, 16 bands, 157 irreducible k-points): 7 s on 4 vCPUs (Intel Xeon).", "Together these used 3.9 vCPU-hours."]}}